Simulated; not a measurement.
{"formula": "Nb2Mn3Fe", "space_group": "P6_3/mmc", "property": "Bader charges", "method": {"name": "r²SCAN, with Bader's analysis of the density", "program": "our DFT code", "known_error": "In our tests on over 100 crystals, our DFT code's and VASP's mean charges of an element differed by 0.01 e in the median, and by about 0.3 e at most, in perchlorates, where our DFT code's match a calculation with all the electrons."}, "notes": ["A Bader charge is not an oxidation state: in a salt it's usually smaller, and in an alloy it also counts how the atoms share the space.", "Our own script averages the atoms' charges, and gives any maximum of the density on a bond between two like atoms of a non-metal or metalloid to those atoms.", "Electrons between the atoms, as in an electride, count as an atom's unless the density has a maximum there.", "The remaining notes are on the crystal's structure and ground state.", "r²SCAN puts the magnetic metals Cr, Fe and Co too low in energy beside many of their compounds, so one that has been made can seem unstable, most of all where that element is among its competing phases.", "r²SCAN can give a metal moments that are too large, or that the real one lacks, and can choose the wrong order."], "caution": "The crystal's structure or ground state is in some doubt; see the notes after the results.", "structure": {"cell": {"a": 4.912, "c": 7.965}, "sites": [["Nb", "4f", "1/3", "2/3", 0.0657], ["Mn", "6h", 0.8304, 0.6608, 0.25], ["Fe", "2a", 0, 0, 0]], "relaxed_in": "r²SCAN", "starting_structure": "a calculated one from the Open Quantum Materials Database"}, "values": {"mean_charges_e": {"Nb": 0.76, "Mn": -0.31, "Fe": -0.6}, "mean_basin_volumes_Å3": {"Nb": 15.3, "Mn": 13.0, "Fe": 13.7}}, "ground_state": {"method": "r²SCAN", "program": "our DFT code", "energy_above_hull_meV_per_atom": 34, "magnetic_order": "antiferromagnetic"}, "notes_on_the_results": {"notes": ["The remaining notes are on the crystal's structure and ground state.", "A non-collinear magnetic order, of which none was calculated, is likely to be lower.", "In its magnetic order, a distortion strains the crystal by up to 1.3% and shifts atoms by up to 0.04 Å, which is averaged out in the structure that is given."]}, "run_times": {"this_property": ["Our DFT code, r²SCAN single point with Bader charges (24 atoms, 280 k-points, spin-polarised): 88 s on 16 vCPUs (AMD EPYC)."]}}